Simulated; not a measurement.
{"formula": "ZnGa4Sn", "space_group": "P6/mmm", "property": "Bader charges", "method": {"name": "r²SCAN, with Bader's analysis of the density", "program": "our DFT code", "known_error": "In our tests on over 100 crystals, our DFT code's and VASP's mean charges of an element differed by 0.01 e in the median, and by about 0.3 e at most, in perchlorates, where our DFT code's match a calculation with all the electrons."}, "notes": ["A Bader charge is not an oxidation state: in a salt it's usually smaller, and in an alloy it also counts how the atoms share the space.", "Our own script averages the atoms' charges, and gives any maximum of the density on a bond between two like atoms of a non-metal or metalloid to those atoms.", "Electrons between the atoms, as in an electride, count as an atom's unless the density has a maximum there.", "The values leave out spin–orbit coupling.", "The remaining notes are on the crystal's structure and ground state.", "r²SCAN puts grey tin, the reference for Sn, about 0.1 eV per atom too far below white tin, the metal (against the real difference in Mehl et al., arXiv:2010.07168). So a metal's formation energy can be about 0.1 eV too high for each Sn atom, as our fit to measured intermetallics also finds, with a wide scatter. That changes its energy above the hull only where elemental Sn is a competing phase."], "caution": "The crystal's structure or ground state is in some doubt; see the notes after the results.", "structure": {"cell": {"a": 4.483, "c": 6.786}, "sites": [["Zn", "1a", 0, 0, 0], ["Ga", "4h", "1/3", "2/3", 0.2127], ["Sn", "1b", 0, 0, 0.5]], "relaxed_in": "r²SCAN", "starting_structure": "a calculated one from the Alexandria database"}, "values": {"mean_charges_e": {"Zn": 0.17, "Ga": -0.1, "Sn": 0.23}, "mean_basin_volumes_Å3": {"Zn": 16.0, "Ga": 18.9, "Sn": 26.4}}, "ground_state": {"method": "r²SCAN", "program": "our DFT code", "energy_above_hull_meV_per_atom": 206, "magnetic_order": "none"}, "notes_on_the_results": {"notes": ["The remaining notes are on the crystal's structure and ground state.", "The crystal's relaxation moved far from the starting structure."]}, "run_times": {"this_property": ["Our DFT code, r²SCAN single point with Bader charges (6 atoms, 968 k-points): 12 s on 4 vCPUs (AMD EPYC)."]}}